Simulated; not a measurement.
{"reaction": "NbF5(OH2) → NbF5 + H2O", "what": "Loss of OH2 from aquapentafluoroniobium as a neutral molecule, in the gas", "ligands": {"OH2": "aqua"}, "about": "Each species is calculated as one uncharged molecule in vacuum, in its lowest form found, whatever its form in a real solid, liquid or vapour. Molecules are chosen to fill series, and some have never been made.", "series": ["Loss of L from NbF5L as a neutral molecule, in the gas"], "method": {"program": "The DFT code, in Gaussian basis sets, with all electrons and scalar relativity (X2C).", "structures": "Shapes, conformers and spins were searched with the learned potential OrbMol-v2. The lowest few of each spin were then relaxed in PBE0-D3(BJ), which also gave the harmonic vibrations. That used x2c-TZVPPall on C and H, and the energies' basis on other atoms.", "energies": "Single points on those structures, each with a search for lower electronic states, in x2c-TZVPPall (quadruple zeta from K on) with added diffuse functions, and with no counterpoise correction. Open shells are unrestricted, and so is a singlet where that lowers it. Each species has the spin that is lowest in ωB97M-V, which is the main method. ωB97M(2) is a double hybrid.", "CCSD(T)": "On restricted Hartree–Fock orbitals, in x2c-TZVPPall, plus MP2's change on going to x2c-QZVPPall with added diffuse functions. Hf to Hg instead have cc-pwCVTZ-PP and cc-pwCVQZ-PP, with core potentials. The valence is correlated, with any shells just under it, and the rest is frozen. It isn't extrapolated to a complete basis.", "thermal_terms": "An ideal gas at 1 bar, of rigid rotors with PBE0-D3(BJ)'s unscaled harmonic vibrations. The entropy of modes under about 100 cm⁻¹ is damped by Grimme's formula. Only one conformer counts, so entropies and free energies of floppy molecules are rough. All the methods share these terms, and the spin–orbit shift.", "charges_and_bond_orders": "Intrinsic charges and spin populations come from the DFT code's own form of intrinsic atomic orbitals, and bond orders are Wiberg–Mayer indices in similar orbitals.", "spin_orbit_coupling": "Its shift is that of self-consistent two-component PBE0, in a triple-zeta basis with spin–orbit core potentials on heavy atoms. A light degenerate radical has its first-order lowering instead, and a free F, Cl or Br atom has its hydride's shift plus that lowering (an atom's from the DFT code's built-in PBE atom)."}, "check_against_measurements": "This reaction counts as unchecked, as the check had too few cases like it. On 25 measured binding enthalpies of neutral ligands (mostly CO on transition metals, and amines and ethers on group 13), ωB97M-V is off by a mean of 13 kJ/mol (12%), and misses the marks that were set beforehand.", "check_of_the_search": "Of 139 random reactions that were searched again, with 2.5 times the effort and other random starts, 0 of 263 species and 2 of 32 saddles came out over 4 kJ/mol lower. The largest fall in a barrier was 41 kJ/mol (13%). The reaction enthalpies moved by a mean of 0.1 kJ/mol (0.04%). That leaves out 1 whose repeat hadn't ended.", "products_less_reactants": {"enthalpy_at_298_K_kJ_per_mol": {"ωB97M-V": 79.6, "PBE0-D3(BJ)": 72.1, "r²SCAN-D4": 78.2, "ωB97M(2)": 79.6, "CCSD(T)": 81.3}, "agreement": "The 5 values agree on its sign. They span 9 kJ/mol, or 12% of ωB97M-V's.", "its_parts_kJ_per_mol": {"ωB97M-V electronic energy": 86.9, "spin–orbit shift": -0.1, "PBE0-D3(BJ) zero-point energy": -10.1, "heating to 298 K": 2.9}, "PBE0-D3(BJ)_entropy_at_298_K_J_per_mol_K": 128, "ωB97M-V_Gibbs_energy_at_1_bar_kJ_per_mol": {"298 K": 41, "500 K": 16, "700 K": -8}, "D3(BJ)_dispersion's_part_of_PBE0's_value_kJ_per_mol": 5.8}, "the_broken_bond_in_PBE0-D3(BJ)": {"ligand": "OH2", "distances_Å": {"Nb–O": 2.292}, "bond_order": 0.27, "relaxed_force_constant_N_per_m": 83, "ligand's_intrinsic_charge_e": 0.15, "ligand's_Bader_charge_e": 0.08, "electronic_energy_to_part_the_unrelaxed_fragments_kJ_per_mol": 106, "their_relaxation_afterwards_kJ_per_mol": {"the rest": -26, "the ligand": -1}}, "ceilings_on_the_rate": {"method": "A rough ceiling, as no path was searched: the equilibrium constant, times the rate at which the two products would rejoin if every collision of hard spheres 5 Å across did so, and at most kT/h. A barrier to rejoining, a change of spin or the need to line up makes the real rate lower, perhaps by powers of ten. It's the forward rate alone, in the high-pressure limit, so a small molecule at a reactor's pressure can be far slower, and a surface far faster. The rates aren't checked against measurements, and an error of 10 kJ/mol changes one 8-fold at 300 °C. The methods share their entropies, whose error can be tenfold too, and isn't in the spread.", "200 °C": {"log10_of_the_rate_per_s": {"ωB97M-V": 7.8, "PBE0-D3(BJ)": 8.7, "r²SCAN-D4": 8.0, "ωB97M(2)": 7.8, "CCSD(T)": 7.7}, "spread_across_methods_in_powers_of_ten": 1.0, "in_ωB97M-V": {"set_by": "the products' parting", "ΔH_kJ_per_mol": 78, "log10_of_the_prefactor_of_exp(−ΔH/RT)_per_s": 16.4}}, "300 °C": {"log10_of_the_rate_per_s": {"ωB97M-V": 9.3, "PBE0-D3(BJ)": 10.0, "r²SCAN-D4": 9.4, "ωB97M(2)": 9.3, "CCSD(T)": 9.1}, "spread_across_methods_in_powers_of_ten": 0.8, "in_ωB97M-V": {"set_by": "the products' parting", "ΔH_kJ_per_mol": 76, "log10_of_the_prefactor_of_exp(−ΔH/RT)_per_s": 16.2}}, "400 °C": {"log10_of_the_rate_per_s": {"ωB97M-V": 10.3, "PBE0-D3(BJ)": 10.9, "r²SCAN-D4": 10.4, "ωB97M(2)": 10.3, "CCSD(T)": 10.2}, "spread_across_methods_in_powers_of_ten": 0.7, "in_ωB97M-V": {"set_by": "the products' parting", "ΔH_kJ_per_mol": 75, "log10_of_the_prefactor_of_exp(−ΔH/RT)_per_s": 16.1}}}, "species": [{"species": "NbF5(OH2)", "name": "aquapentafluoroniobium", "formula": "H2F5NbO", "spin": "singlet", "starts_relaxed": {"by the learned potential": 40, "by DFT, until clearly higher": 2}, "in_PBE0-D3(BJ)": {"bonds_to_the_centre": [{"ligand": "F", "count": 3, "distances_Å": {"Nb–F": 1.861}, "bond_order": 0.81, "relaxed_force_constant_N_per_m": 418, "ligand's_intrinsic_charge_e": -0.46}, {"ligand": "F", "count": 1, "distances_Å": {"Nb–F": 1.875}, "bond_order": 0.77, "relaxed_force_constant_N_per_m": 393, "ligand's_intrinsic_charge_e": -0.49}, {"ligand": "F", "count": 1, "distances_Å": {"Nb–F": 1.831}, "bond_order": 0.88, "relaxed_force_constant_N_per_m": 482, "ligand's_intrinsic_charge_e": -0.42}, {"ligand": "OH2", "count": 1, "distances_Å": {"Nb–O": 2.292}, "bond_order": 0.27, "relaxed_force_constant_N_per_m": 83, "ligand's_intrinsic_charge_e": 0.15}], "angles_degrees": {"F–Nb–F": [88, 89, 96, 97, 104, 152, 167], "F–Nb–O": [76, 83, 85, 179]}, "centre's_charge_e": {"intrinsic": 2.17, "Bader": 3.15}, "dipole_moment_D": 3.9, "highest_filled_level_eV": -11.35, "orbital_gap_eV": 8.63, "zero_point_energy_kJ_per_mol": 96.6, "entropy_at_298_K_J_per_mol_K": 405, "strongest_harmonic_infrared_bands_[cm⁻¹,km/mol]": [[444, 178], [688, 292], [705, 452], [730, 171], [3931, 147]], "atoms_Å": "Nb 0.000 0.000 0.000; F 1.736 -0.608 -0.280; F -0.634 -1.693 -0.463; F -1.718 0.395 0.639; F 0.667 1.238 1.226; F -0.147 0.960 -1.552; O 0.132 -1.186 1.957; H -0.509 -1.898 2.029; H 0.074 -0.643 2.748"}}, {"species": "NbF5", "name": "niobium pentafluoride", "formula": "F5Nb", "spin": "singlet", "starts_relaxed": {"by the learned potential": 16, "by DFT, until clearly higher": 3}, "in_PBE0-D3(BJ)": {"bonds_to_the_centre": [{"ligand": "F", "count": 2, "distances_Å": {"Nb–F": 1.863}, "bond_order": 0.81, "relaxed_force_constant_N_per_m": 434, "ligand's_intrinsic_charge_e": -0.47}, {"ligand": "F", "count": 3, "distances_Å": {"Nb–F": 1.83}, "bond_order": 0.88, "relaxed_force_constant_N_per_m": 471, "ligand's_intrinsic_charge_e": -0.42}], "angles_degrees": {"F–Nb–F": [90, 120, 180]}, "centre's_charge_e": {"intrinsic": 2.21, "Bader": 3.12}, "dipole_moment_D": 0.01, "highest_filled_level_eV": -12.27, "orbital_gap_eV": 8.92, "zero_point_energy_kJ_per_mol": 29.9, "entropy_at_298_K_J_per_mol_K": 344, "strongest_harmonic_infrared_bands_[cm⁻¹,km/mol]": [[220, 48], [253, 23], [704, 383], [741, 467]], "atoms_Å": "Nb 0.000 0.000 0.000; F -0.650 0.677 1.609; F 0.649 -0.676 -1.610; F -0.356 -1.701 0.572; F 1.631 0.759 0.338; F -1.276 0.943 -0.912"}}, {"species": "H2O", "name": "water", "formula": "H2O", "smiles": "O", "spin": "singlet"}], "run_times": ["search over shapes, conformers and spins, with the learned potential OrbMol-v2, 3 runs (3 to 9 atoms): 13 to 92 s each on 4 vCPUs (AMD EPYC).", "PBE0-D3(BJ) relaxations and vibrations, in the DFT code, 3 runs (3 to 9 atoms): 7 to 429 s each on 4 vCPUs (AMD EPYC).", "single points in four functionals, with PBE0's charges and bond orders, in the DFT code, 3 runs (3 to 9 atoms): 13 to 112 s each on 4 vCPUs (AMD EPYC).", "PBE0 single points without and with spin–orbit coupling, in the DFT code, 3 runs (3 to 9 atoms): 3 to 15 s each on 4 vCPUs (AMD EPYC).", "CCSD(T) in a triple-zeta basis, and MP2 in a quadruple-zeta one, in the DFT code (9 atoms): 108 s on 16 vCPUs (AMD EPYC).", "CCSD(T) in a triple-zeta basis, and MP2 in a quadruple-zeta one, in the DFT code (6 atoms): 43 s on 8 vCPUs (AMD EPYC).", "CCSD(T) in a triple-zeta basis, and MP2 in a quadruple-zeta one, in the DFT code (3 atoms): 3 s on 4 vCPUs (AMD EPYC).", "PBE0-D3(BJ) single points of the two unrelaxed fragments, in the DFT code (6 atoms): 13 s on 4 vCPUs (AMD EPYC)."]}